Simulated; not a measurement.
{"formula": "RbI", "space_group": "Fm-3m", "property": "the cohesive energy, and the share of it that comes from correlation", "method": {"name": "AFQMC on cohesion, starting from the crystal as relaxed in r²SCAN+rVV10", "program": "Our DFT code; VASP 6.6.1", "as_run": ["Our DFT code calculated the energy by auxiliary-field quantum Monte Carlo (AFQMC) for the structure that r²SCAN+rVV10 relaxed, in a supercell of 8 atoms at one k-point, with a basis made from PBEsol's orbitals. VASP carried it to the infinite crystal by the random-phase approximation (RPA) on Hartree–Fock orbitals."], "by_quantity": ["cohesive energy: AFQMC"], "in_general": "Auxiliary-field quantum Monte Carlo (AFQMC), without a constraint, in a supercell of up to 168 electrons, carried to the infinite crystal by Hartree–Fock and the random-phase approximation (RPA). It leaves out vibrations and spin–orbit coupling. Our DFT code does the random walk, with harder atomic datasets than a ground state's, at their own cutoff. VASP gives Hartree–Fock and the RPA. Our own scripts choose the supercells, extrapolate in the basis and the k-mesh, and add the parts.", "caveats": ["The error is judged from tests against measurements, the walk's noise and the supercell's shape."]}, "notes": ["Our DFT code calculated the energy by auxiliary-field quantum Monte Carlo (AFQMC) for the structure that r²SCAN+rVV10 relaxed, in a supercell of 8 atoms at one k-point, with a basis made from PBEsol's orbitals. VASP carried it to the infinite crystal by the random-phase approximation (RPA) on Hartree–Fock orbitals.", "All of these leave out spin–orbit coupling, which lowers a free atom of I. That would make a measured cohesive energy lower by up to 0.15 eV per atom, which the error doesn't include.", "The error is judged from tests against measurements, the walk's noise and the supercell's shape. Much of it cancels between two forms of one formula, whose corrections have differed by about 0.02 eV per atom in our runs. The walk had 182 orbitals, and was carried to a complete basis by walking with more for each electron in a cell of 2 atoms."], "caution": "Some of these results are doubtful; see the notes after them.", "structure": {"cell": {"a": 7.303}, "sites": [["Rb", "4a", 0, 0, 0], ["I", "4b", 0.5, 0.5, 0.5]], "relaxed_in": "r²SCAN+rVV10", "starting_structure": "a measured one from the Crystallography Open Database"}, "values": {"cohesive_energy_by_AFQMC_in_eV_per_atom": 2.86, "correction_by_AFQMC_to_the_cohesive_energy_in_eV_per_atom": 0.01, "share_of_the_cohesive_energy_that_comes_from_correlation_in_%": 27}, "notes_on_the_results": {"notes": ["Cohesive energy by AFQMC: 2.86 ± 0.06 eV per atom, from free atoms that are calculated in the same way, without zero-point motion.", "r²SCAN+rVV10 itself gives 2.85 eV per atom, so the correction by AFQMC is 0.01 ± 0.06.", "That correction is no more than its error, so it doesn't settle whether the two methods disagree.", "On the same structure, Hartree–Fock gives 2.08 eV per atom, and with the RPA's correlation on its orbitals it gives 2.69. The walk adds 0.17 to that, since the RPA overstates the free atoms' correlation more than the crystal's. So correlation gives 27 ± 1% of the cohesive energy."], "on_the_method": {"uncertainty_of_the_calculation": {"cohesive energy": "0.06 eV per atom"}}}, "run_times": {"this_calculation": ["Our DFT code, PBEsol ground state (2 atoms, 36 k-points): 4 s on 4 vCPUs (Intel Xeon).", "Our DFT code, free-projection AFQMC energy with its PBEsol orbitals (8 atoms, 1 k-point, 56 correlated electrons, 182 orbitals, statistical error of 0.7 meV per atom): 4.6 min on 32 vCPUs (Intel Xeon).", "Our DFT code, free-projection AFQMC energy with its PBEsol orbitals, 3 runs (2 atoms, 1 k-point, 14 correlated electrons): from 23 s (46 orbitals, statistical error of 0.8 meV per atom) to 2.6 min (84 orbitals, statistical error of 1.2 meV per atom) on 16 vCPUs (Intel Xeon), summing to 5.6 min."]}}